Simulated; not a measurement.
{"layers_of": "Cp", "formula": "C5H5", "series": "Only the coverage changes.", "abbreviations": {"Cp": "cyclopentadienyl, C5H5"}, "face": "ZrSi₂(021)", "about": "Part of a network of reactions for the thermal atomic layer deposition of ZrSi2 on itself. The slab was cut from the crystal at rev-vdW-DF2's lattice (a = 3.698, b = 14.789, c = 3.674 Å), and is 8.9 Å thick, with its lowest 56% of atoms held and Si outermost. In rev-vdW-DF2 it had the lowest surface energy, by only 2.8%, of 36 endings of 9 low-index faces that aren't polar, each in its smallest cell, at chemical potentials midway between those of the film's equilibria with its two neighbouring solids. In rev-vdW-DF2's tests of this slab with Cl, CO and an adatom, a finer k-mesh than the energies' moved an energy of adsorption by up to 0.02 eV (1.3%), a wider cell (where the site was the same) by 0.03 eV (2.3%), and more held layers by 0.10 eV (7.1%), where the percentages are of those energies' mean size. By rev-vdW-DF2's static energies this ending would take up more Si even at the film's Si-poor limit, so a lone fragment here binds to a face that would probably be partly covered.", "method": "Plane-wave PAW DFT in our DFT code. rev-vdW-DF2 made the structures and vibrations, from starts that learned potentials proposed, and r²SCAN+rVV10, optB88-vdW and RPBE are single points on those structures. optB88-vdW is close kin to rev-vdW-DF2, so their agreement shows little. RPBE has no dispersion, so it binds large fragments too weakly, to the slab and to each other. A star marks what is adsorbed. Energies are electronic, with no zero-point energy unless they say so. PET-MAD ran with D3 dispersion. The slab is Zr18Si36, with its lowest 30 atoms held, in a cell of 0.92 nm² by 27.5 Å, with a dipole correction. Its k-mesh is 2×2 shifted for structures and 3×3 for energies, which are extrapolated from a Gaussian smearing of 0.2 eV. Each energy had a search for lower electronic states. rev-vdW-DF2's also tested for a magnet, and the other methods have spin only where it found one. Each layer is the lowest that was found with every copy whole and touching the slab, and with no atom of the slab over about 1.8 Å from its site. It has to repeat with the cell, so an order that doesn't fit is missed. Copies may not come within bonding distance, of about 1.25 single bonds, except by metal, Si or B atoms, or as bare P. Nothing here tests a layer against breaking up, or against a compound of the film. The cell holds only a few copies, and some counts can't pack evenly in it. So where the binding jumps, and by how much, depends on the cell as well as on the ligand. ", "known_errors": ["Against 9 binding energies of H, O and small molecules on Ru, Rh and Ir, derived from measurements, the mean absolute error was 0.33 eV (29% of the mean size) in rev-vdW-DF2, 0.49 (43%) in r²SCAN+rVV10, 0.33 (29%) in optB88-vdW and 0.29 (25%) in RPBE. In rev-vdW-DF2, all of them were too strong. RPBE's error is mostly that of NH₃ and two alkanes, which it binds too weakly or not at all. In rev-vdW-DF2, 7 differences between them of over 0.2 eV (0.61 on average) were 25% off, and 100% had the right sign. So rev-vdW-DF2 missed our pass mark (0.2 eV and 25%, with differences under 50% off and 85% right in sign). Trends between faces are barely tested. No measured case had a halogen, a precursor or a large ligand, or was on Mo or a compound.", "Against the 7 densest layers seen in vacuum on Ru and Rh, the mean absolute error was 0.10 of a layer (17% of the mean size) in rev-vdW-DF2, 0.14 (23%) in r²SCAN+rVV10, 0.10 (17%) in optB88-vdW and 0.08 (14%) in RPBE. Ours end where one more molecule binds by under 30 kT, partly at assumed temperatures, and Cl's and Br's were 56% and 31% too dense in rev-vdW-DF2, though slow sticking may limit the measured ones. Against 2 measured falls of binding with coverage on Ru, the mean absolute error was 0.18 eV (41% of the mean size) in rev-vdW-DF2, 0.15 (34%) in r²SCAN+rVV10, 0.18 (40%) in optB88-vdW and 0.07 (16%) in RPBE. So rev-vdW-DF2 met our pass mark (20% in the layers, and 0.2 eV and 50% in the falls). No measured case was of a large ligand, or on Mo or a compound.", "For 42 random fragments and faces, a search twice as long from another seed differed by 0.010 eV a copy on average over 216 counts (4% of their mean change with coverage), and 0.24 at worst, where no atom of the slab had moved by over 0.8 Å. Where one had, it was 0.037 eV a copy on average over 69 counts (11% of their mean change with coverage), and 0.23 at worst.", "In 54 random cases with no spin in the narrower cells, VASP's r²SCAN+rVV10 gave the changes in a copy's mean energy with coverage within 0.011 eV of this program's on average (2.4% of their mean size), and 0.05 eV at worst."], "search": "At each count the learned potential PET-MAD began 64 to 96 relaxations, of ordered and random arrangements and of changes to the lowest. Another learned potential also ranked the lowest, with short anneals. DFT relaxed up to 5 of each count, and a lower one may exist.", "reaction": "5 CH4(g) → (Cp)* + 7.5 H2(g)", "how_to_read": "A further copy's energy is the mean for those added since the row before. Structures have z from the clean slab's highest atom, and leave out H. Distances between copies leave out H.", "clean_face_in_rev-vdW-DF2": {"sides_Å": [[9.95, 0.0], [-3.76, 9.21]], "repeats_of_its_smallest_cell": 3, "work_function_eV": 4.95, "highest_atoms_Å": "Si 7.22 1.83 -2.34; Si -0.66 4.90 -2.34; Si 1.40 7.97 -2.34; Si 4.32 6.01 -1.93; Si -3.57 9.08 -1.93; Si 2.26 2.94 -1.93; Zr 6.62 4.46 -1.29; Zr -1.27 7.53 -1.29; Zr 4.56 1.40 -1.29; Zr -0.40 2.49 -1.06; Zr 1.67 5.56 -1.06; Zr 3.73 8.63 -1.06; Si 3.88 4.08 -0.41; Si 5.93 7.15 -0.41; Si 1.81 1.01 -0.41; Si 7.02 1.96 0.00; Si -0.86 5.03 0.00; Si 1.20 8.10 0.00"}, "layers": [{"copies": 1, "per_nm²": 1.1, "each_further_copy_eV": {"rev-vdW-DF2": 5.03, "r²SCAN+rVV10": 5.7, "optB88-vdW": 4.99, "RPBE": 6.56, "range": "1.57 eV, 28% of their mean size (0.71 eV without RPBE)", "signs": "agree"}, "in_rev-vdW-DF2": {"copies_by_their_bonds": {"C to 1 Si; C to 1 Zr": 1}, "bonds_to_the_slab_Å": {"C–Si": "1.99", "C–Zr": "2.82"}, "mean_bader_charge_e": -0.63, "work_function_eV": 4.43, "largest_move_of_a_slab_atom_Å": 0.22, "structure_Å": "C 0.06 2.57 1.94; C 0.22 1.27 1.47; C 1.67 0.97 1.43; C 2.31 2.17 1.99; C 1.36 3.11 2.25"}}, {"copies": 2, "per_nm²": 2.2, "each_further_copy_eV": {"rev-vdW-DF2": 5.34, "r²SCAN+rVV10": 6.03, "optB88-vdW": 5.26, "RPBE": 6.96, "range": "1.70 eV, 29% of their mean size (0.77 eV without RPBE)", "signs": "agree"}, "mean_of_all_copies_eV": {"rev-vdW-DF2": 5.19, "r²SCAN+rVV10": 5.87, "optB88-vdW": 5.13, "RPBE": 6.76}, "in_rev-vdW-DF2": {"copies_by_their_bonds": {"C to 1 Si; C to 1 Zr": 2}, "bonds_to_the_slab_Å": {"C–Si": "2.00 to 2.02", "C–Zr": "2.79 to 2.88"}, "to_the_nearest_other_copy_Å": "3.44", "mean_bader_charge_e": -0.63, "work_function_eV": 4.06, "largest_move_of_a_slab_atom_Å": 0.23, "structure_Å": "C -0.38 0.49 2.31; C 0.86 0.01 2.01; C 1.68 1.09 1.44; C 0.80 2.28 1.50; C -0.43 1.90 2.00; C 3.38 6.36 2.21; C 2.71 5.31 1.61; C 3.66 4.19 1.43; C 4.91 4.66 2.04; C 4.74 5.95 2.47"}}, {"copies": 3, "per_nm²": 3.3, "each_further_copy_eV": {"rev-vdW-DF2": 6.02, "r²SCAN+rVV10": 6.82, "optB88-vdW": 5.87, "RPBE": 7.46, "range": "1.59 eV, 24% of their mean size (0.95 eV without RPBE)", "signs": "agree"}, "mean_of_all_copies_eV": {"rev-vdW-DF2": 5.46, "r²SCAN+rVV10": 6.19, "optB88-vdW": 5.38, "RPBE": 6.99}, "in_rev-vdW-DF2": {"copies_by_their_bonds": {"C to 1 Si": 2, "C to 1 Si; C to 1 Zr": 1}, "bonds_to_the_slab_Å": {"C–Si": "2.01 to 2.05", "C–Zr": "2.77"}, "to_the_nearest_other_copy_Å": "3.50 to 3.51", "mean_bader_charge_e": -0.61, "work_function_eV": 4.21, "largest_move_of_a_slab_atom_Å": 0.22, "structure_Å": "C 3.92 1.27 2.37; C 2.95 2.03 1.75; C 1.77 1.19 1.49; C 2.12 -0.11 2.10; C 3.40 -0.06 2.59; C 4.86 8.48 1.52; C 3.56 8.36 1.98; C 3.31 6.97 2.30; C 4.42 6.24 2.00; C 5.47 7.13 1.47; C -1.15 5.12 2.11; C -2.42 4.45 2.44; C -2.15 3.26 3.07; C -0.72 3.14 3.24; C -0.11 4.25 2.71"}}, {"copies": 4, "per_nm²": 4.4, "each_further_copy_eV": {"rev-vdW-DF2": 6.16, "r²SCAN+rVV10": 6.88, "optB88-vdW": 6.16, "RPBE": 8.23, "range": "2.07 eV, 30% of their mean size (0.72 eV without RPBE)", "signs": "agree"}, "mean_of_all_copies_eV": {"rev-vdW-DF2": 5.64, "r²SCAN+rVV10": 6.36, "optB88-vdW": 5.57, "RPBE": 7.3}, "in_rev-vdW-DF2": {"copies_by_their_bonds": {"C to 1 Si": 2, "C to 1 Si and 1 Zr; H to 1 Zr": 1, "C to 1 Si and 1 Zr (×2); C to 1 Si and 2 Zr": 1}, "bonds_to_the_slab_Å": {"C–Si": "1.99 to 2.28", "C–Zr": "2.52 to 2.85", "H–Zr": "2.23"}, "to_the_nearest_other_copy_Å": "3.22 to 3.38", "mean_bader_charge_e": -0.85, "work_function_eV": 4.05, "largest_move_of_a_slab_atom_Å": 0.2, "structure_Å": "C 2.69 3.61 2.07; C 3.20 4.69 1.18; C 4.29 5.30 2.01; C 4.38 4.64 3.20; C 3.38 3.60 3.24; C 10.73 0.28 2.04; C 10.30 1.23 0.96; C 8.82 0.73 0.72; C 8.95 -0.83 0.96; C 9.99 -0.85 2.03; C -0.29 3.91 3.60; C -0.08 5.05 2.87; C -1.28 5.33 2.06; C -2.25 4.29 2.46; C -1.64 3.44 3.35; C 2.09 8.07 2.80; C 0.86 8.39 2.06; C 0.71 9.84 2.18; C 1.81 10.35 2.84; C 2.66 9.25 3.23"}}], "denser_layers": "With 5 copies PET-MAD's relaxations left no such layer: two copies came within bonding distance (23 starts); a copy rose out of contact with the slab (9 starts). DFT didn't try that count. So the last row is where the search ended, and a real layer may saturate before or after it.", "whether_the_methods_agree_on_further_copies": {"margin_eV": 0.05, "on_each_member's_sign": {"agree": 4, "disagree": 0}, "on_each_pair's_order": {"agree": 6, "disagree": 0}}, "run_times": ["a search for a fragment's layers with the learned potential PET-MAD (114 atoms): 1,897 s on 16 vCPUs (AMD EPYC).", "anneals by molecular dynamics, and relaxations with a learned potential, and not DFT, 4 runs (64 to 94 atoms): 72 to 96 s each on one shared H100.", "relaxations with a learned potential, and not DFT, 4 runs (64 to 94 atoms): 2 to 4 s each on one shared H100.", "rev-vdW-DF2 relaxation of a slab in our DFT code, 19 runs (54 to 94 atoms): 18 to 408 s each on 16 vCPUs (AMD EPYC, Intel Xeon).", "rev-vdW-DF2 single point on a slab in our DFT code, with a search for lower electronic states, 6 runs (54 to 94 atoms): 10 to 330 s each on 16 vCPUs (AMD EPYC, Intel Xeon).", "r²SCAN+rVV10 single point on a slab in our DFT code, with a search for lower electronic states, 5 runs (54 to 94 atoms): 93 to 227 s each on 16 vCPUs (AMD EPYC, Intel Xeon).", "optB88-vdW single point on a slab in our DFT code, with a search for lower electronic states, 5 runs (54 to 94 atoms): 27 to 133 s each on 16 vCPUs (AMD EPYC, Intel Xeon).", "RPBE single point on a slab in our DFT code, with a search for lower electronic states, 5 runs (54 to 94 atoms): 17 to 42 s each on 16 vCPUs (AMD EPYC, Intel Xeon)."]}